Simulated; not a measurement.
{"formula": "Fe4CoIr", "space_group": "C2/m", "property": "orbital make-up of the electronic states", "method": {"name": "r²SCAN, with Löwdin's projections of the states", "program": "our DFT code", "known_error": "In our tests on 61 crystals, our DFT code and VASP agreed within 0.05 eV on a centre and 1 point on a share nine times in ten, but another choice of orbitals often changes a share by 10 to 60% of itself, and typically moves a centre by 0.1 eV, or by 0.3 for an early metal's d and 0.7 for a metal's p."}, "notes": ["Our DFT code projects the states on free atoms' orbitals, made orthogonal by Löwdin's method, and our own script averages over energy, so counts and shares are approximate.", "A shell's centre is the mean energy of the middle 80% of its filled states, over all its element's atoms, and its marks are the means around their 10% and 90% points. Its count includes its share of the bonds, so a formally empty shell has one too.", "Energies are from the Fermi level, and states are counted down to −12 eV. A shell may have gaps between its marks, so its centre is a mean and needn't be a level. Weight in a distant band can pull a mark far out, and the centre too.", "Densities of states are of both spins, and are converged to about 5%, except beside narrow peaks and in dips. Those at the Fermi level are averaged over about 0.1 eV, so beside a steep edge they take in its tail.", "The rest of the states lies in shells that aren't named, such as most elements' outer s, or in no orbital, as between the atoms. Most metals' empty p shells aren't projected on, so their neighbours' counts and shares take in part of that weight.", "These states are calculated without spin–orbit coupling, which would split Ir 5d.", "The remaining notes are on the crystal's structure and ground state.", "r²SCAN puts the magnetic metals Cr, Fe and Co too low in energy beside many of their compounds, so one that has been made can seem unstable, most of all where that element is among its competing phases.", "The magnetic orders were compared without spin–orbit coupling, which is strong on Ir, and can change which is lowest.", "r²SCAN can give a metal moments that are too large, or that the real one lacks, and can choose the wrong order."], "values": {"filled_shells": {"Fe 3d": {"electrons_per_atom": 6.7, "centre_eV": -3.1, "lower_mark_eV": -5.2, "upper_mark_eV": -1.2}, "Co 3d": {"electrons_per_atom": 7.7, "centre_eV": -2.82, "lower_mark_eV": -4.9, "upper_mark_eV": -1.4}, "Ir 5d": {"electrons_per_atom": 8.1, "centre_eV": -3.52, "lower_mark_eV": -5.8, "upper_mark_eV": -1.1}}, "states_at_the_fermi_level_per_eV_per_atom": 0.46, "mean_states_per_eV_per_atom_in_ranges_from_the_fermi_level": {"−1.5 to 0 eV": 0.81, "−0.3 to 0 eV": 0.35, "0 to 0.3 eV": 0.48, "0 to 1.5 eV": 0.77}, "shares_at_the_fermi_level_percent": {"Fe 3d": 67, "Ir 5d": 10, "Co 3d": 7, "the rest": 16}, "states_at_the_fermi_level_per_eV_per_atom_of_its_element": {"Fe 3d": 0.46, "Co 3d": 0.2, "Ir 5d": 0.28}}, "structure": {"cell": {"a": 9.274, "b": 2.893, "c": 5.783, "beta": 107.93}, "sites": [["Fe", "4i", 0.3311, 0, 0.6755], ["Fe", "4i", 0.3339, 0, 0.1578], ["Co", "2a", 0, 0, 0], ["Ir", "2c", 0, 0, 0.5]], "relaxed_in": "r²SCAN", "starting_structure": "a calculated one from the Alexandria database"}, "ground_state": {"method": "r²SCAN", "program": "our DFT code", "energy_above_hull_meV_per_atom": 13, "magnetic_order": "ferromagnetic"}, "notes_on_the_results": {"notes": ["Within 1.5 eV of the Fermi level the density of states, per eV and atom and averaged over about 0.1 eV, is highest (1.77) at the lower end of that range. Within 1.5 eV of the Fermi level it is lowest (0.31) at −0.25 eV."]}, "run_times": {"this_property": ["Our DFT code, r²SCAN single point with density of states (6 atoms, 1,183 k-points, 6,912-point k-mesh for the density of states, spin-polarised): 86 s on 16 vCPUs (AMD EPYC)."]}}